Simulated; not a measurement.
{"formula": "VCoCuGa", "space_group": "F-43m", "property": "magnetic ground state among collinear orders", "method": {"name": "r²SCAN", "program": "dft", "known_error": "On insulators without a U in our tests, it told rightly whether a magnet has a net moment or is an antiferromagnet in 124 of 135, missed measured ordered moments by 0.4 μB on average, and gave an order to 9 of 22 that really have none. Its competing phases and elements may have used any of our builds. Put on one zero, their energies agreed within 0.13 meV per atom in nine of ten, but about one magnetic run in fifty ended in another state."}, "notes": ["The moments are spins alone, and a site's is that within a sphere whose radius is about 0.4 of its atom's shortest bond.", "r²SCAN puts the magnetic metals Cr, Fe and Co too low in energy beside many of their compounds, so one that has been made can seem unstable, most of all where that element is among its competing phases."], "caution": "Some of these results are doubtful; see the notes after them.", "values": {"magnetic_order": "antiferromagnetic", "kind_of_order_is_decided_in_this_method": true, "net_moment_μB_per_formula_unit": 0.0, "site_moments_μB": {"V": [0.04, -0.04], "Co": [0.95, -0.95]}, "list_of_orders": [{"order": "the ground state's order (spins opposed in half of the Co–Co pairs at 4.09 Å)", "energy_meV_per_magnetic_atom": -17.3}, {"order": "Co opposed to V (spins opposed in all of the Co–V pairs at 2.51 Å and none of the Co–Co pairs at 4.09 Å) (0.7 μB on V)", "energy_meV_per_magnetic_atom": 0}, {"order": "no moments", "energy_meV_per_magnetic_atom": 15.0}]}, "structure": {"cell": {"a": 5.779}, "sites": [["V", "4a", 0, 0, 0], ["Co", "4c", 0.25, 0.25, 0.25], ["Cu", "4d", 0.75, 0.75, 0.75], ["Ga", "4b", 0.5, 0.5, 0.5]], "relaxed_in": "r²SCAN", "starting_structure": "a calculated one from the Alexandria database"}, "ground_state": {"method": "r²SCAN", "program": "dft", "energy_above_hull_meV_per_atom": 125}, "notes_on_the_results": {"notes": ["By their coarse meshes of k-points, the list's energies can be several meV off.", "Spins are opposed in half of the Co–Co pairs at 4.09 Å and in all at 5.78 Å. The spins form alternating (111) layers, 3.3 Å apart.", "This is the lowest state found from eight collinear starts. The list's distances and energies, per Co, are from rougher runs with fewer k-points, on the structure relaxed from parallel spins. With the two compared states relaxed and with the full k-points, this state lies 21 meV per Co below the state that parallel spins led to. Some spins of a parallel start turned over by themselves, so there is no relaxed parallel state to compare with. The list leaves out further states, from +17.5 up.", "In its magnetic order, a distortion strains the crystal by up to 0.2% and shifts atoms by up to 0.01 Å, which is averaged out in the structure that is given.", "Calculated moments can open a gap as narrow as this crystal's in one that is really a metal, as r²SCAN's do in TaSe₂, though a real gap may also be wider."]}}